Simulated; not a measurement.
{"formula": "Rb4Ta2S11", "space_group": "Pca2_1", "property": "electric field gradients and quadrupole couplings", "method": {"name": "r²SCAN+rVV10", "program": "dft", "known_error": "In our tests on 74 crystals, 83 quadrupole couplings of various elements lay typically 10% from the measured ones, and within 25% four times in five, though small ones can be far off."}, "notes": ["The gradients are for atoms at rest. Vzz is the tensor's principal value of largest size. A coupling is the size of eQVzz/h, for the isotope's tabulated quadrupole moment Q (Stone, IAEA, INDC(NDS)-0833, 2021). A site's number counts its element's sites in the structure's order.", "Spin–orbit coupling is left out, which can move the gradients at and beside Ta. In our tests it moved some heavy elements' by next to nothing, and Bi's in Bi₂Se₃ by over half.", "The remaining notes are on the crystal's structure and ground state.", "The gap in r²SCAN+rVV10 is typically 20 to 30% too narrow, by our tests."], "caution": "Some of these results are doubtful; see the notes after them.", "structure": {"cell": {"a": 13.383, "b": 7.676, "c": 18.042}, "sites": [["Rb", "4a", 0.0405, 0.2006, 0], ["Rb", "4a", 0.0784, 0.1804, 0.3008], ["Rb", "4a", 0.21, 0.808, 0.1518], ["Rb", "4a", 0.2307, 0.6552, 0.9006], ["Ta", "4a", 0.0715, 0.2613, 0.7457], ["Ta", "4a", 0.1244, 0.2151, 0.5588], ["S", "4a", 0.0238, 0.4681, 0.6453], ["S", "4a", 0.0327, 0.0347, 0.6513], ["S", "4a", 0.0413, 0.751, 0.0046], ["S", "4a", 0.0663, 0.4087, 0.4562], ["S", "4a", 0.0718, 0.7457, 0.3096], ["S", "4a", 0.1067, 0.5727, 0.7323], ["S", "4a", 0.1692, 0.023, 0.8012], ["S", "4a", 0.1885, 0.2629, 0.8519], ["S", "4a", 0.1925, 0.9969, 0.4935], ["S", "4a", 0.2493, 0.2416, 0.6609], ["S", "4a", 0.2365, 0.4183, 0.0743]], "relaxed_in": "r²SCAN+rVV10", "starting_structure": "a calculated one from the Materials Project"}, "values": {"sites": {"Rb1": {"Vzz_1e21_V_per_m2": -2.55, "asymmetry": 0.21, "Vzz_axis": "at 41° to its shortest bond (to S)", "isotope": "87Rb", "quadrupole_coupling_size_MHz": 8.23, "highest_NQR_line_MHz": 4.14}, "Rb2": {"Vzz_1e21_V_per_m2": 3.14, "asymmetry": 0.64, "Vzz_axis": "at 56° to its shortest bond (to S)", "isotope": "87Rb", "quadrupole_coupling_size_MHz": 10.1, "highest_NQR_line_MHz": 5.41}, "Rb3": {"Vzz_1e21_V_per_m2": 1.73, "asymmetry": 0.58, "Vzz_axis": "at 61° to its shortest bond (to S)", "isotope": "87Rb", "quadrupole_coupling_size_MHz": 5.57, "highest_NQR_line_MHz": 2.94}, "Rb4": {"Vzz_1e21_V_per_m2": 3.83, "asymmetry": 0.48, "Vzz_axis": "at 88° to its shortest bond (to S)", "isotope": "87Rb", "quadrupole_coupling_size_MHz": 12.4, "highest_NQR_line_MHz": 6.42}, "Ta1": {"Vzz_1e21_V_per_m2": 13.6, "asymmetry": 0.4, "isotope": "181Ta", "quadrupole_coupling_size_MHz": 1041, "highest_NQR_line_MHz": 219}, "Ta2": {"Vzz_1e21_V_per_m2": 12.2, "asymmetry": 0.64, "isotope": "181Ta", "quadrupole_coupling_size_MHz": 938, "highest_NQR_line_MHz": 192}, "S1": {"Vzz_1e21_V_per_m2": 23.7, "asymmetry": 0.39, "isotope": "33S", "quadrupole_coupling_size_MHz": 39.8, "highest_NQR_line_MHz": 20.4}, "S2": {"Vzz_1e21_V_per_m2": -9.37, "asymmetry": 0.16, "isotope": "33S", "quadrupole_coupling_size_MHz": 15.7, "highest_NQR_line_MHz": 7.9}, "S3": {"Vzz_1e21_V_per_m2": 24.0, "asymmetry": 0.43, "isotope": "33S", "quadrupole_coupling_size_MHz": 40.3, "highest_NQR_line_MHz": 20.8}, "S4": {"Vzz_1e21_V_per_m2": 25.0, "asymmetry": 0.66, "isotope": "33S", "quadrupole_coupling_size_MHz": 42.0, "highest_NQR_line_MHz": 22.5}, "S5": {"Vzz_1e21_V_per_m2": -2.44, "asymmetry": 0.82, "isotope": "33S", "quadrupole_coupling_size_MHz": 4.09, "highest_NQR_line_MHz": 2.26}, "S6": {"Vzz_1e21_V_per_m2": 22.9, "asymmetry": 0.59, "isotope": "33S", "quadrupole_coupling_size_MHz": 38.4, "highest_NQR_line_MHz": 20.3}, "S7": {"Vzz_1e21_V_per_m2": 24.1, "asymmetry": 0.42, "isotope": "33S", "quadrupole_coupling_size_MHz": 40.4, "highest_NQR_line_MHz": 20.8}, "S8": {"Vzz_1e21_V_per_m2": 24.1, "asymmetry": 0.63, "isotope": "33S", "quadrupole_coupling_size_MHz": 40.4, "highest_NQR_line_MHz": 21.5}, "S9": {"Vzz_1e21_V_per_m2": -2.53, "asymmetry": 0.97, "isotope": "33S", "quadrupole_coupling_size_MHz": 4.25, "highest_NQR_line_MHz": 2.43}, "S10": {"Vzz_1e21_V_per_m2": 23.2, "asymmetry": 0.41, "isotope": "33S", "quadrupole_coupling_size_MHz": 38.9, "highest_NQR_line_MHz": 20.0}, "S11": {"Vzz_1e21_V_per_m2": 23.7, "asymmetry": 0.56, "isotope": "33S", "quadrupole_coupling_size_MHz": 39.8, "highest_NQR_line_MHz": 20.9}}}, "ground_state": {"method": "r²SCAN+rVV10", "program": "dft", "energy_above_hull_meV_per_atom": 3, "magnetic_order": "none"}, "notes_on_the_results": {"notes": ["Where the asymmetry is near 1, Vzz's sign and axis say little."]}, "run_times": {"this_property": ["r²SCAN+rVV10 single point with electric field gradients (68 atoms, 30 k-points): 2.6 min on 16 vCPUs (Intel Xeon)."]}}